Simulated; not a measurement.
{"formula": "CuGaTe2", "space_group": "I-42d", "property": "the elastic constants, and the bulk, shear and Young's moduli", "method": {"name": "small strains, starting from the crystal as relaxed in r²SCAN+rVV10", "program": "our DFT code", "run_in": "r²SCAN+rVV10", "as_run": ["Our DFT code strained the relaxed crystal, in r²SCAN+rVV10."], "in_general": "The cell is strained slightly along each independent direction, its atoms are relaxed, and the elastic constants are read from the stresses, in the ground state's own method and magnetic order. The moduli are Hill's means for a dense polycrystal at 0 K. They say how a perfect crystal gives at first, and nothing of when it yields or breaks. Our DFT code, VASP or ABINIT gives the forces and stresses, and our own scripts fit the constants to them. Outside our DFT code they also relax the atoms, and they correct VASP's stress for its cutoff."}, "notes": ["Our DFT code strained the relaxed crystal, in r²SCAN+rVV10."], "structure": {"cell": {"a": 6.002, "c": 11.954}, "sites": [["Cu", "4a", 0, 0, 0], ["Ga", "4b", 0, 0, 0.5], ["Te", "8d", 0.2382, 0.25, 0.125]], "relaxed_in": "r²SCAN+rVV10", "starting_structure": "a calculated one from the Materials Project"}, "values": {"bulk_modulus_in_GPa": 58, "shear_modulus_in_GPa": 28, "Young's_modulus_in_GPa": 73}, "notes_on_the_results": {"notes": ["Elastic constants in GPa (atoms relaxed under strains of about 1%, x along a and y in the plane of a and b): C₁₁ = 81.9, C₁₂ = 45.6, C₁₃ = 45.6, C₃₃ = 81.5, C₄₄ = 38.0, C₆₆ = 38.4.", "A polycrystal, by Hill's mean: bulk modulus 57.7 GPa, shear modulus 28.3 GPa, Young's modulus 72.9 GPa, Poisson's ratio 0.29."]}, "run_times": {"this_calculation": ["Our DFT code, r²SCAN+rVV10 relaxation in a fixed cell for the elastic constants, 4 runs (8 atoms, 245 k-points): from 45 s (4 steps) to 99 s (6 steps) on 16 vCPUs (AMD EPYC), summing to 4.5 min."]}}